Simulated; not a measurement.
{"formula": "V6NiAu", "space_group": "Pm-3", "property": "optical response and colour of a metal", "method": {"name": "r²SCAN", "program": "dft", "known_error": "In our tests on 21 metals, its reflectance near 633 nm missed the measured one by 4 percentage points in the median, but by 19 to 28 in copper, TiN and AuAl₂, and in an earlier test by 38 in VN."}, "notes": ["The spectrum is that of independent particles, without local fields or spin–orbit coupling. The free electrons' damping isn't calculated, but taken as 0.1 eV. The transitions between bands are smeared by 0.1 eV, and their lifetimes, which would smooth peaks and dips, are left out.", "A reflectance is a flat surface's at normal incidence, and the colour is that of its mirror reflection in daylight. They and ε are means over polarisations. The film is free-standing and has that mean ε, and the sunlight is AM1.5G. The sphere is far smaller than the wavelength, and a value for a range is a mean over photon energy.", "These are the figures of the magnetic order that is given, and can change much with that order. The plasma energy and colour can be far off if the moments are false. Its magnetic order, with its orbitals, has less symmetry than the structure, and so adds to any difference between polarisations. Domains, or warmth, would average that part out.", "The lowest plasmon is taken as the first energy at which ε₁ rises through zero with an ε₂ under 2, or under 5 if that zero is sharp. The strongest peak of energy loss can lie far higher. Over 8 eV ε₁ often grazes zero, so the plasmon can be many eV wide, and another zero could have counted. Its energy hasn't been tested against measurement.", "The remaining notes are on the crystal's structure and ground state.", "r²SCAN can give a metal moments that are too large, or that the real one lacks, and can choose the wrong order."], "structure": {"cell": {"a": 4.769}, "sites": [["V", "6f", 0.242, 0, 0.5], ["Ni", "1a", 0, 0, 0], ["Au", "1b", 0.5, 0.5, 0.5]], "relaxed_in": "r²SCAN", "starting_structure": "a calculated one from the Open Quantum Materials Database"}, "values": {"unscreened_plasma_energy_of_free_electrons_eV": 2.46, "polarisation_of_plasmon_and_onset": "in the direction in which the crystal conducts best", "lowest_plasmon_eV": 14.81, "interband_onset_eV": null, "reflectance_percent": {"450 nm": 58, "550 nm": 67, "633 nm": 67, "650 nm": 67}, "permittivity_at_633_nm": {"ε1": -8.6, "ε2": 36}, "interband_ε2": {"0.5 eV": 98, "0.75 eV": 69, "1 eV": 54, "1.25 eV": 51, "1.5 eV": 47, "2 eV": 34, "3 eV": 17, "5 eV": 8.1}, "plasmonic_quality_−ε1/ε2_at_633_nm": 0.24, "colour_CIELAB": {"L*": 85, "a*": -2, "b*": 6, "C*": 7}, "sunlight_absorbed_by_an_opaque_piece_percent": 35, "daylight_through_a_10_nm_film_percent": 14, "width_of_hyperbolic_range_eV": null, "absorption_of_a_small_sphere_in_water_um2_per_um3": {"400 to 700 nm": 11, "700 to 1350 nm": 2.8}, "mean_interband_ε2_from_800_to_2500_nm": 60}, "ground_state": {"method": "r²SCAN", "program": "dft", "energy_above_hull_meV_per_atom": 32, "magnetic_order": "antiferromagnetic"}, "notes_on_the_results": {"notes": ["The free electrons' plasma energy is 2.46 eV (2.9 at 55° from a, 2.2 at 36° from c and 2.2 at 41° from a). The plasmon is given for light polarised in the direction in which the crystal conducts best. That polarisation's ε₁ first rises through zero at 0.67 eV, but with an ε₂ of 73 that is too damped to count as a plasmon. The lowest zero that is sharp, or has little loss, is the plasmon at 14.81 eV.", "For light polarised in the direction in which the crystal conducts best, the ε₂ of the transitions between bands is already over 1 at 0.3 eV, the lowest energy that is looked at, so no onset is given. A clear window, in which it stays under 1 just above the plasmon, is looked for only where the plasmon lies under 5 eV.", "At 633 nm, depending on the polarisation, the reflectance runs from 65 to 68%, a contrast of 3 points.", "The absorption of a small sphere of it in water has no strong, clear peak between 0.5 and 5 eV, but rises to 60 μm² per μm³ by 5 eV. The sphere's plasmon needs ε₁ near −3.5 and a small ε₂.", "From 0.3 eV, the lowest energy that is looked at, to 0.67 eV, ε₁ is negative for one polarisation and positive for another, and that is the widest of several such stretches. But to count as hyperbolic it has to be larger in size than ε₂ in both, and no such range is 0.05 eV wide. Within that stretch it comes nearest at 0.52 eV, where ε is −11 + 102i at 55° from a and 11 + 95i at 45° from c.", "The order of its spins splits polarisations that the structure makes alike, so its contrast between polarisations and any hyperbolic range may owe something to that order, and aren't given as values."]}, "run_times": {"this_property": ["r²SCAN single point with independent-particle optics (8 atoms, 864 k-points, 129 bands, k·p interpolation between the k-points, spin-polarised): 2.1 min on 16 vCPUs (AMD EPYC)."]}}